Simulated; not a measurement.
{"formula": "C9H14Br2O2", "space_group": "P-1", "property": "electric field gradients and quadrupole couplings", "method": {"name": "r²SCAN+rVV10", "program": "dft", "known_error": "In our tests on 74 crystals, 83 quadrupole couplings of various elements lay typically 10% from the measured ones, and within 25% four times in five, though small ones can be far off."}, "notes": ["The gradients are for atoms at rest. Vzz is the tensor's principal value of largest size. A coupling is the size of eQVzz/h, for the isotope's tabulated quadrupole moment Q (Stone, IAEA, INDC(NDS)-0833, 2021). A site's number counts its element's sites in the structure's order.", "Our tests had no ²H. Where water or a CH₃, NH₃ or NH₄ group turns, a measured coupling is an average, and can be far smaller.", "The remaining notes are on the crystal's structure and ground state.", "In a crystal of molecules, the gap in r²SCAN+rVV10 was typically 35 to 45% narrower than by G₀W₀ in our tests."], "caution": "Some of these results are doubtful; see the notes after them.", "values": {"sites": {"C1": {"Vzz_1e21_V_per_m2": 3.53, "asymmetry": 0.43}, "C2": {"Vzz_1e21_V_per_m2": 4.42, "asymmetry": 0.06}, "C3": {"Vzz_1e21_V_per_m2": -3.9, "asymmetry": 0.98}, "C4": {"Vzz_1e21_V_per_m2": 0.53, "asymmetry": 0.34}, "C5": {"Vzz_1e21_V_per_m2": 3.62, "asymmetry": 0.26}, "C6": {"Vzz_1e21_V_per_m2": -0.94, "asymmetry": 0.95}, "C7": {"Vzz_1e21_V_per_m2": 0.67, "asymmetry": 0.69}, "C8": {"Vzz_1e21_V_per_m2": -1.08, "asymmetry": 0.76}, "C9": {"Vzz_1e21_V_per_m2": 4.63, "asymmetry": 0.18}, "H1": {"Vzz_1e21_V_per_m2": 2.64, "asymmetry": 0.04, "isotope": "2H", "quadrupole_coupling_size_MHz": 0.183, "highest_NQR_line_MHz": 0.139}, "H2": {"Vzz_1e21_V_per_m2": 2.78, "asymmetry": 0.04, "isotope": "2H", "quadrupole_coupling_size_MHz": 0.192, "highest_NQR_line_MHz": 0.146}, "H3": {"Vzz_1e21_V_per_m2": 2.76, "asymmetry": 0.02, "isotope": "2H", "quadrupole_coupling_size_MHz": 0.191, "highest_NQR_line_MHz": 0.144}, "H4": {"Vzz_1e21_V_per_m2": 2.79, "asymmetry": 0.02, "isotope": "2H", "quadrupole_coupling_size_MHz": 0.193, "highest_NQR_line_MHz": 0.145}, "H5": {"Vzz_1e21_V_per_m2": 2.76, "asymmetry": 0.03, "isotope": "2H", "quadrupole_coupling_size_MHz": 0.191, "highest_NQR_line_MHz": 0.145}, "H6": {"Vzz_1e21_V_per_m2": 2.57, "asymmetry": 0.05, "isotope": "2H", "quadrupole_coupling_size_MHz": 0.177, "highest_NQR_line_MHz": 0.135}, "H7": {"Vzz_1e21_V_per_m2": 2.67, "asymmetry": 0.02, "isotope": "2H", "quadrupole_coupling_size_MHz": 0.184, "highest_NQR_line_MHz": 0.139}, "H8": {"Vzz_1e21_V_per_m2": 2.67, "asymmetry": 0.04, "isotope": "2H", "quadrupole_coupling_size_MHz": 0.184, "highest_NQR_line_MHz": 0.14}, "H9": {"Vzz_1e21_V_per_m2": 2.72, "asymmetry": 0.03, "isotope": "2H", "quadrupole_coupling_size_MHz": 0.188, "highest_NQR_line_MHz": 0.142}, "H10": {"Vzz_1e21_V_per_m2": 2.79, "asymmetry": 0.02, "isotope": "2H", "quadrupole_coupling_size_MHz": 0.193, "highest_NQR_line_MHz": 0.146}, "H11": {"Vzz_1e21_V_per_m2": 2.85, "asymmetry": 0.04, "isotope": "2H", "quadrupole_coupling_size_MHz": 0.197, "highest_NQR_line_MHz": 0.149}, "H12": {"Vzz_1e21_V_per_m2": 2.82, "asymmetry": 0.03, "isotope": "2H", "quadrupole_coupling_size_MHz": 0.195, "highest_NQR_line_MHz": 0.148}, "H13": {"Vzz_1e21_V_per_m2": 2.76, "asymmetry": 0.03, "isotope": "2H", "quadrupole_coupling_size_MHz": 0.191, "highest_NQR_line_MHz": 0.144}, "H14": {"Vzz_1e21_V_per_m2": 2.7, "asymmetry": 0.02, "isotope": "2H", "quadrupole_coupling_size_MHz": 0.187, "highest_NQR_line_MHz": 0.141}, "O1": {"Vzz_1e21_V_per_m2": -18.8, "asymmetry": 0.83, "isotope": "17O", "quadrupole_coupling_size_MHz": 11.7, "highest_NQR_line_MHz": 3.17}, "O2": {"Vzz_1e21_V_per_m2": -19.0, "asymmetry": 0.92, "isotope": "17O", "quadrupole_coupling_size_MHz": 11.8, "highest_NQR_line_MHz": 3.15}, "Br1": {"Vzz_1e21_V_per_m2": 69.9, "asymmetry": 0.01, "Vzz_axis": "towards a neighbouring C", "isotope": "79Br", "quadrupole_coupling_size_MHz": 522, "highest_NQR_line_MHz": 261}, "Br2": {"Vzz_1e21_V_per_m2": 70.8, "asymmetry": 0.01, "Vzz_axis": "towards a neighbouring C", "isotope": "79Br", "quadrupole_coupling_size_MHz": 529, "highest_NQR_line_MHz": 264}}}, "structure": {"cell": {"a": 6.93, "b": 8.668, "c": 9.423, "alpha": 96.39, "beta": 97.9, "gamma": 110.42}, "sites": [["C", "2i", 0.0051, 0.1647, 0.2688], ["C", "2i", 0.0387, 0.2745, 0.415], ["C", "2i", 0.1414, 0.3311, 0.1011], ["C", "2i", 0.1368, 0.2553, 0.9472], ["C", "2i", 0.1691, 0.8217, 0.842], ["C", "2i", 0.1624, 0.7456, 0.5298], ["C", "2i", 0.3027, 0.5062, 0.1469], ["C", "2i", 0.3075, 0.7005, 0.6408], ["C", "2i", 0.3601, 0.8116, 0.7869], ["H", "2i", 0.022, 0.964, 0.7172], ["H", "2i", 0.0104, 0.1329, 0.9156], ["H", "2i", 0.1231, 0.4045, 0.4074], ["H", "2i", 0.1116, 0.3367, 0.8722], ["H", "2i", 0.1267, 0.6651, 0.4242], ["H", "2i", 0.2163, 0.9238, 0.9346], ["H", "2i", 0.2386, 0.874, 0.5127], ["H", "2i", 0.2299, 0.572, 0.6588], ["H", "2i", 0.2675, 0.5869, 0.0747], ["H", "2i", 0.2852, 0.2405, 0.9384], ["H", "2i", 0.3037, 0.5558, 0.2587], ["H", "2i", 0.4586, 0.5055, 0.141], ["H", "2i", 0.4576, 0.7771, 0.8683], ["H", "2i", 0.4508, 0.7061, 0.6025], ["O", "2i", 0.0603, 0.6661, 0.8845], ["O", "2i", 0.1805, 0.2231, 0.1991], ["Br", "2i", 0.2359, 0.226, 0.5595], ["Br", "2i", 0.4601, 0.956, 0.2239]], "relaxed_in": "r²SCAN+rVV10", "starting_structure": "a measured one from the Crystallography Open Database"}, "ground_state": {"method": "r²SCAN+rVV10", "program": "dft", "energy_above_hull_meV_per_atom": 152, "magnetic_order": "none"}, "notes_on_the_results": {"notes": ["By Löwdin's projections, Br1's p orbital along the axis of Vzz holds 1.25 electrons, and the two across it 1.96 each on average; Br2's p orbital along the axis of Vzz holds 1.25 electrons, and the two across it 1.96 each on average. These counts move charge from anions to cations, so they compare only between sites with like neighbours, and to about 0.03 electron. In our tests such counts followed large changes of a gradient, but not always those of about 10%.", "Where the asymmetry is near 1, Vzz's sign and axis say little.", "The remaining notes are on the crystal's structure and ground state.", "Its volume ends 7% smaller than in the measured structure from which it began. The calculation leaves out thermal and zero-point expansion."]}, "run_times": {"this_property": ["r²SCAN+rVV10 single point with electric field gradients (54 atoms, 80 k-points): 11 s on 16 vCPUs (AMD EPYC).", "r²SCAN+rVV10 single point (54 atoms, 80 k-points): 37 s on 16 vCPUs (Intel Xeon).", "Together these used 13 vCPU-minutes."]}}